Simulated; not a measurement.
{"formula": "C6H6CeNO8S", "space_group": "P-1", "property": "orbital make-up of the electronic states", "method": {"name": "r²SCAN+rVV10, with Löwdin's projections of the states", "program": "our DFT code", "known_error": "In our tests on 61 crystals, our DFT code and VASP agreed within 0.05 eV on a centre and 1 point on a share nine times in ten, but another choice of orbitals often changes a share by 10 to 60% of itself, and typically moves a centre by 0.1 eV, or by 0.3 for an early metal's d and 0.7 for a metal's p."}, "notes": ["Our DFT code projects the states on free atoms' orbitals, made orthogonal by Löwdin's method, and our own script averages over energy, so counts and shares are approximate.", "A shell's centre is the mean energy of the middle 80% of its filled states, over all its element's atoms, and its marks are the means around their 10% and 90% points. Its count includes its share of the bonds, so a formally empty shell has one too.", "Energies are from the valence-band top, and states are counted down to −12 eV. A shell may have gaps between its marks, so its centre is a mean and needn't be a level. Weight in a distant band can pull a mark far out, and the centre too.", "The shares of the highest filled and the lowest empty state are means over any states that are degenerate with them. Those within 0.3 eV can differ, since a flatter band nearby can outweigh that state.", "The rest of the states lies in shells that aren't named, such as most elements' outer s, or in no orbital, as between the atoms. Most metals' empty p shells aren't projected on, so their neighbours' counts and shares take in part of that weight.", "The d shell of Ce is wide enough to take in part of the neighbours' states, so its weight in the filled states can be too high.", "These states are calculated without spin–orbit coupling, which would split Ce 4f.", "The remaining notes are on the crystal's structure and ground state.", "r²SCAN leaves the 4f electron of trivalent Ce at the Fermi level, which can make an insulator a metal. A partly filled 4f shell has several states in r²SCAN, and a calculation can end in one that is up to 0.1 eV per atom above the lowest.", "Beside the open 4f shell of trivalent Ce, Eu or Yb, the gap in r²SCAN+rVV10 usually opens at the 4f levels, and was 4 to 8 times too narrow in our tests on five oxides.", "r²SCAN+rVV10 can choose the wrong magnetic order, or give one to a crystal that really has none."], "caution": "Some of these results are doubtful; see the notes after them.", "structure": {"cell": {"a": 6.576, "b": 7.275, "c": 10.302, "alpha": 77.25, "beta": 86.26, "gamma": 92.04}, "sites": [["N", "2i", 0.1999, 0.1264, 0.3545], ["H", "2i", 0.1451, 0.4618, 0.777], ["H", "2i", 0.1842, 0.8448, 0.3499], ["H", "2i", 0.2233, 0.4057, 0.3633], ["H", "2i", 0.2943, 0.3252, 0.6092], ["H", "2i", 0.2693, 0.742, 0.5898], ["H", "2i", 0.3115, 0.6109, 0.8023], ["Ce", "2i", 0.3289, 0.2337, 0.0146], ["C", "2i", 0.2142, 0.9421, 0.4131], ["C", "2i", 0.2356, 0.2637, 0.4216], ["C", "2i", 0.2729, 0.2159, 0.5542], ["C", "2i", 0.2587, 0.8904, 0.5448], ["C", "2i", 0.2837, 0.0269, 0.6188], ["C", "2i", 0.3236, 0.9806, 0.7635], ["O", "2i", 0.039, 0.7367, 0.0066], ["O", "2i", 0.1049, 0.635, 0.2394], ["O", "2i", 0.1428, 0.1729, 0.233], ["O", "2i", 0.2869, 0.4792, 0.7974], ["O", "2i", 0.2639, 0.0956, 0.8294], ["O", "2i", 0.3316, 0.8743, 0.0921], ["O", "2i", 0.3371, 0.5596, 0.0664], ["O", "2i", 0.4195, 0.8342, 0.8071], ["S", "2i", 0.1958, 0.701, 0.1031]], "relaxed_in": "r²SCAN+rVV10", "starting_structure": "a measured one from the Crystallography Open Database"}, "values": {"filled_shells": {"N 2p": {"electrons_per_atom": 2.1, "centre_eV": -8.77, "lower_mark_eV": -10.1, "upper_mark_eV": -4.8}, "H 1s": {"electrons_per_atom": 0.5, "centre_eV": -8.56, "lower_mark_eV": -10.9, "upper_mark_eV": -6.2}, "Ce 5d": {"electrons_per_atom": 1.1, "centre_eV": -6.75, "lower_mark_eV": -10.3, "upper_mark_eV": -3.7}, "Ce 4f": {"electrons_per_atom": 1.2, "centre_eV": -0.31, "lower_mark_eV": -4.3, "upper_mark_eV": 0.0}, "C 2p": {"electrons_per_atom": 2.4, "centre_eV": -7.21, "lower_mark_eV": -10.5, "upper_mark_eV": -3.6}, "O 2p": {"electrons_per_atom": 4.7, "centre_eV": -5.69, "lower_mark_eV": -9.6, "upper_mark_eV": -3.4}, "S 3p": {"electrons_per_atom": 1.2, "centre_eV": -9.13, "lower_mark_eV": -9.6, "upper_mark_eV": -7.1}}, "shares_within_0.3_eV_of_the_valence_band_top_percent": {"Ce 4f": 98, "O 2p": 1}, "shares_within_0.3_eV_of_the_conduction_band_bottom_percent": {"C 2p": 54, "N 2p": 18, "O 2p": 16, "Ce 4f": 7, "Ce 5d": 2, "the rest": 3}, "shares_of_the_highest_filled_state_percent": {"Ce 4f": 98, "O 2p": 1, "C 2p": 1}, "shares_of_the_lowest_empty_state_percent": {"C 2p": 49, "N 2p": 22, "O 2p": 18, "Ce 4f": 4, "Ce 5d": 2, "the rest": 4}, "other_spins_edge_below_the_valence_band_top_eV": 2.64, "other_spins_edge_above_the_conduction_band_bottom_eV": 0.01, "top_and_bottom_have_opposite_spins": false}, "ground_state": {"method": "r²SCAN+rVV10", "program": "our DFT code", "energy_above_hull_meV_per_atom": 206, "magnetic_order": "ferromagnetic", "kind_of_order_is_decided_in_this_method": false}, "notes_on_the_results": {"notes": ["What a shell has below the lowest energy that is counted, as in the 2s bands of N, O and F, is left out, so its count can be short. That limit may run through a band here, so the marks and centres of N 2p, H 1s and C 2p may depend on it.", "The remaining notes are on the crystal's structure and ground state.", "One compound that might be among its lowest competing phases, Ce₂(SO₄)₃·4H₂O (space group P2_1/c, with 116 atoms in its primitive cell), went uncalculated, so the energy above the hull may be too low.", "The magnetic order is undecided, since the lowest states are too close to rank with confidence."]}, "run_times": {"this_property": ["Our DFT code, r²SCAN+rVV10 single point with density of states (46 atoms, 60 k-points, 432-point k-mesh for the density of states, spin-polarised): 16 min on 16 vCPUs (AMD EPYC)."]}}